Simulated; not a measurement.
{"formula": "Mo4Mn", "space_group": "I4/m", "property": "relaxed structure and formation energy", "method": {"name": "r²SCAN", "program": "dft", "known_error": "On magnetic metals in our tests, it missed measured formation enthalpies by 0.08 eV per atom and volumes by 2% on average. Its competing phases and elements may have used any of our builds. Put on one zero, their energies agreed within 0.13 meV per atom in nine of ten, but about one magnetic run in fifty ended in another state."}, "notes": ["A learned potential took the relaxation's first steps, and DFT finished it. No distortion of lower symmetry was looked for, except any that an order of spins or orbitals brings, so the crystal may be unstable against one.", "The hull is built from a list of measured and predicted phases of these elements, in the same method. Most of those were relaxed by a learned potential and then loosely by DFT, which in a few left the potential's cell as it was.", "In our tests the cohesive energies of 22 transition metals missed by 0.4 eV per atom on average, and a compound carries its elements' errors in proportion.", "The states at the Fermi level are averaged over about 0.1 eV.", "The formation energy is relative to bcc Mo and antiferromagnetic δ-Mn (lower in r²SCAN than its usual form).", "Our list of phases has no other structure of this formula, so none was compared.", "r²SCAN can give a metal moments that are too large, or that the real one lacks, and can choose the wrong order."], "values": {"formation_energy_eV_per_atom": 0.07, "energy_above_hull_meV_per_atom": 70, "cohesive_energy_eV_per_atom": 5.08, "band_gap_eV": 0.0, "states_at_fermi_level_per_eV_per_atom": 0.72, "unenhanced_sommerfeld_coefficient_mJ_per_K2_per_mol_of_atoms": 1.7, "density_g_per_cm3": 9.55, "volume_Å3_per_atom": 15.26, "magnetic_order": "antiferromagnetic", "kind_of_order_is_decided_in_this_method": true, "net_moment_μB_per_formula_unit": 0.0, "dimensions_of_bonding": 3, "is_polar": false, "nearest_neighbours_Å": {"Mo–Mo": 2.65, "Mo–Mn": 2.74}, "neighbours": {"Mo": "11 Mo (6 at 2.65 to 2.70 and 5 at 3.10 to 3.16 Å) and 3 Mn (2 at 2.74 and 1 at 3.05 Å)", "Mn": "12 Mo (8 at 2.74 and 4 at 3.05 Å) and 2 Mn at 3.16 Å"}, "lowest_mixture_of_other_formulas": [{"formula": "Mo", "share_of_atoms": 0.8}, {"formula": "Mn", "share_of_atoms": 0.2}], "energy_above_that_mixture_meV_per_atom": 70}, "structure": {"cell": {"a": 6.944, "c": 3.164}, "sites": [["Mo", "8h", 0.1963, 0.3937, 0], ["Mn", "2a", 0, 0, 0]], "relaxed_in": "r²SCAN", "before_relaxation": {"source": "a guess, made by putting other elements into a known structure and scaling its cell", "space_group": "I4/m", "cell": {"a": 6.908, "c": 3.092}, "sites": [["Mo", "8h", 0.1934, 0.398, 0], ["Mn", "2a", 0, 0, 0]]}}, "run_times": {"relaxation_and_ground_state": ["The learned potential PET-OMat, first guess at the structure, which DFT may not use (5 atoms): 7 s on 4 vCPUs (Intel Xeon).", "r²SCAN single point, 6 runs (spin-polarised): from 7 s (5 atoms, 160 k-points) to 28 s (5 atoms, 1,296 k-points) on 4 vCPUs (AMD EPYC), summing to 86 s.", "r²SCAN single point, 5 runs (spin-polarised): from 8 s (10 atoms, 324 k-points, light settings) to 28 s (20 atoms, 192 k-points, light settings) on 16 vCPUs (AMD EPYC), summing to 86 s.", "r²SCAN relaxation, 3 runs (spin-polarised): from 12 s (10 atoms, 252 k-points, 6 steps) to 16 s (10 atoms, 550 k-points, 4 steps) on 16 vCPUs (AMD EPYC), summing to 42 s.", "r²SCAN single point with band energies (10 atoms, 550 k-points, bands at 203 k-points, spin-polarised): 18 s on 16 vCPUs (AMD EPYC).", "Together these used 45 vCPU-minutes."]}}